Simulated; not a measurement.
{"formula": "CsK2Au3As2", "space_group": "R-3m", "property": "refractive index and optical absorption", "method": {"name": "r²SCAN+rVV10 by independent particles, moved to HSE06's gap, without excitons, local fields, phonons or spin–orbit coupling", "program": "dft", "known_error": "In our tests on 54 crystals with direct gaps over 1.2 eV, it missed the refractive index measured below the gap by 3% on average, while Abbe numbers were about a quarter too high, and absorption near the edge was often only half the measured."}, "notes": ["If p, d or f levels of Au form a band edge, spin–orbit coupling mixes them, which can shrink the spread between polarisations.", "The onsets share the error of HSE06's gap. In our tests on 150 semiconductors to which it gave 1 to 4 eV, HSE06 missed the measured gap by 0.3 eV on average, and was up to about 1 eV too narrow in ionic ones.", "Coordinates of k are in the reciprocal axes of the conventional cell.", "The remaining notes are on the crystal's structure and ground state.", "The gap in r²SCAN+rVV10 is typically 20 to 30% too narrow, by our tests.", "With spin–orbit coupling a gap in r²SCAN+rVV10 is usually too narrow, so it needn't be nearer the real one than the gap without."], "caution": "Some of these results are doubtful; see the notes after them.", "values": {"refractive_index_at_long_wavelengths": 2.96, "electronic_permittivity": 8.74, "refractive_index_at_589_nm": 3.87, "refractive_index_at_589_nm_by_polarisation": {"across c": 4.1, "along c": 3.39}, "birefringence_at_long_wavelengths": 0.214, "birefringence_at_589_nm": 0.705, "abbe_number": null, "onset_of_direct_absorption_at_1_per_μm_eV": 1.5, "onset_above_band_gap_eV": 0.04, "onset_of_direct_absorption_at_10_per_μm_eV": 2.12, "direct_absorption_at_589_nm_per_μm": 9.6, "efficiency_of_an_ideal_solar_cell_0.5_μm_thick_by_direct_absorption_percent": 30.6}, "structure": {"cell": {"a": 6.143, "c": 20.599}, "sites": [["Cs", "3a", 0, 0, 0], ["K", "6c", 0, 0, 0.4154], ["Au", "9d", 0.5, 0, 0.5], ["As", "6c", 0, 0, 0.2528]], "relaxed_in": "r²SCAN+rVV10", "starting_structure": "a calculated one, made by putting other elements into a structure from the Materials Project or the Crystallography Open Database and relaxing it with the learned potential PET-OMat"}, "ground_state": {"method": "r²SCAN+rVV10", "program": "dft", "energy_above_hull_meV_per_atom": 0, "magnetic_order": "none"}, "notes_on_the_results": {"notes": ["Every transition is moved up by 0.32 eV, which makes the least direct gap 1.47 eV, as in HSE06. That is also its band gap.", "The transition across r²SCAN+rVV10's least direct gap, at the zone-boundary point k = (0, 0, 1.5), is allowed: its Kane energy 2|p|²/m is 3.95 eV, as a mean over polarisations (5.9 across c and 0.00 along c). That is summed over the 2 transitions within about 0.03 eV of the lowest.", "Some polarisation reaches 1 per μm at 1.49 eV, and at 1.85 eV all of them do, a spread of 0.36 eV. By axis, it is first reached at 1.49 eV across c and 1.85 eV along c.", "Up to 8 eV, the mean ε₂, smoothed by 0.1 eV, has peaks of 13 at 2.8 eV, 11 at 3.8 eV and 3.5 at 7.6 eV.", "Light of 589 nm lies above the direct gap, so the index there is the real part of a complex one, which we haven't tested and which can change fast with the wavelength. The mean index rises by 0.0742 from 656 to 486 nm, for an Abbe number of 38.9, which doesn't count, since the crystal absorbs at or near those wavelengths.", "Sunlight (AM1.5G) offers 30.2 mA/cm² above the band gap of 1.47 eV, of which a film 500 nm thick on a mirror, with no reflection at its front, absorbs 28.4. With only the radiative loss of a perfect absorber with that gap, a film's efficiency would be 30.6%.", "Spin–orbit coupling, which is left out, narrows the least direct gap by 0.27 eV, and may move the onsets by as much. The absorption at 589 nm could then be much stronger."]}, "run_times": {"this_property": ["HSE06 single point with band energies (8 atoms, 108 k-points, bands at 3 k-points): 31 s on 16 vCPUs (AMD EPYC).", "r²SCAN+rVV10 single point with independent-particle optics (8 atoms, 108 k-points, 98 bands, k·p interpolation between the k-points): 34 s on 4 vCPUs (AMD EPYC).", "r²SCAN+rVV10 single point with independent-particle optics (8 atoms, 108 k-points, 1 k-point for the optics, 13 empty bands): 17 s on 4 vCPUs (AMD EPYC).", "Together these used 12 vCPU-minutes."]}}